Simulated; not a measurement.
{"fragment": "cyclo[CCHCH2CHCHCHCHCH]", "formula": "C8H8", "face": "IrSi(011)", "about": "Part of a network of reactions for the thermal atomic layer deposition of IrSi on itself. The slab was cut from the crystal at rev-vdW-DF2's lattice (a = 5.556, b = 3.295, c = 6.265 Å), and is 7.4 Å thick, with its lowest 50% of atoms held and Si outermost. In rev-vdW-DF2 it had the lowest surface energy, by only 1 to 3%, of 38 endings of 9 low-index faces that aren't polar, each in its smallest cell, at chemical potentials midway between those of the film's equilibria with its two neighbouring solids. In rev-vdW-DF2's tests of this slab with Cl, CO and an adatom, a finer k-mesh than the energies' moved an energy of adsorption by up to 0.03 eV (1.6%), and more held layers by 0.07 eV (4.1%), where the percentages are of those energies' mean size.", "method": "Plane-wave PAW DFT. rev-vdW-DF2 made the structures and vibrations, from starts that learned potentials proposed, and r²SCAN+rVV10, optB88-vdW and RPBE are single points on those structures. optB88-vdW is close kin to rev-vdW-DF2, so their agreement shows little, and RPBE has no dispersion, so it binds large fragments too weakly. A star marks what is adsorbed. Each fragment is alone in its cell on a clean face, where a film that grows is crowded and rough. Energies are electronic, with no zero-point energy unless they say so. The slab is Ir48Si48, with its lowest 48 atoms held, in a cell of 1.57 nm² by 25 Å, with a dipole correction. Its k-mesh is 2×2 shifted for structures and 2×2 shifted for energies, which are extrapolated from a Gaussian smearing of 0.2 eV. Each energy had a search for lower electronic states. rev-vdW-DF2's also tested for a magnet, and the other methods have spin only where it found one. Free molecules and solids were relaxed in rev-vdW-DF2 too, in cells and meshes of their own, and each method has one cutoff for them and the slab. Atoms count as bonded within 1.22 times the sum of their covalent radii plus 0.1 Å, and hollows of different stacking aren't told apart. Wavenumbers are with the slab held still, so by the reduced mass the stretch of a bond to one of its atoms is too low, by up to about half where that atom is much the lighter.", "search": "The learned potential PET-MAD relaxed 112 starts, which were made by docking it at random sites. It then tried 96 changes to the lowest. Another learned potential relaxed 144 more starts. DFT relaxed 5 of the proposed structures.", "known_errors": ["Against 9 binding energies of H, O and small molecules on Ru, Rh and Ir, derived from measurements, the mean absolute error was 0.33 eV (29% of the mean size) in rev-vdW-DF2, 0.49 (43%) in r²SCAN+rVV10, 0.33 (29%) in optB88-vdW and 0.29 (25%) in RPBE. In rev-vdW-DF2, all of them were too strong. RPBE's error is mostly that of NH₃ and two alkanes, which it binds too weakly or not at all. In rev-vdW-DF2, 7 differences between them of over 0.2 eV (0.61 on average) were 25% off, and 100% had the right sign. So rev-vdW-DF2 missed our pass mark (0.2 eV and 25%, with differences under 50% off and 85% right in sign). Trends between faces are barely tested. No measured case had a halogen, a precursor or a large ligand, or was on Mo or a compound.", "A random 75 early fragments were searched again, about three times as hard and from another seed. In rev-vdW-DF2 that found a state over 0.1 eV lower (3% of a mean formation energy) in 6 of them, by at most 0.8 eV. The larger ones among them had had about 50 to 65 starts on PET-MAD, where later ones have 112."], "first_starts_that_became_something_else_on_PET-MAD": {"cyclo[CCHCH2CHCCHCHCH]* + H*": 2, "[CH]1[CH][CH2][CH][C]2[CH][CH]2[CH]1*": 1, "[C]1[CH]2[CH][CH][CH][CH][CH2][CH]12*": 1, "cyclo[CCCHCH2CHCHCHCH]* + H*": 1, "others": 6}, "formation_energy_eV": {"reaction": "8 CH4(g) → cyclo[CCHCH2CHCHCHCHCH]* + 12 H2(g)", "rev-vdW-DF2": 8.33, "r²SCAN+rVV10": 9.16, "optB88-vdW": 8.51, "RPBE": 11.18, "range": "2.85 eV, 31% of their mean size (0.83 eV without RPBE)", "signs": "agree"}, "in_rev-vdW-DF2": {"bonded": "C to 2 Ir; C to 1 Ir; C to 1 Si (×3)", "bonds_to_the_slab_Å": {"C1–Ir(s)": [2.07, 2.29], "C2–Ir(s)": [2.22], "C4–Si(s)": [1.99], "C10–Si(s)": [1.95], "C15–Si(s)": [1.92]}, "own_bonds_Å": {"C1–C2": 1.42, "C2–C4": 1.5, "C4–C6": 1.5, "C6–C8": 1.39, "C8–C10": 1.52, "C10–C12": 1.55, "C1–C15": 1.5, "C12–C15": 1.58}, "bader_charge_e": -1.82, "bader_charges_e": {"C1": -0.2, "C2": -0.08, "C4": -0.49, "C6": -0.05, "C8": -0.08, "C10": -0.54, "C12": 0.05, "C15": -0.58}, "work_function_eV": {"clean": 4.95, "with_it": 4.37}, "d_band_centre_of_the_bonded_atoms_when_clean_eV": -2.11, "largest_move_of_a_slab_atom_Å": 0.27, "poses_and_their_eV_above_it_on_the_structures_mesh": [["C to 2 Ir; C to 1 Ir; C to 1 Si (×3)", 0.0], ["C to 1 Ir and 1 Si; C to 1 Ir (×4); C to 1 Si (×2)", 0.31], ["C to 2 Ir; C to 1 Ir (×2); C to 1 Si (×2)", 0.39], ["C to 1 Ir and 1 Si; C to 1 Si; C to 1 Ir", 0.41], ["C to 1 Ir (×2); C to 1 Si (×2)", 0.47]], "structure_Å": "C1 0.00 0.00 0.83; C2 -0.79 1.00 1.47; H3 -1.44 0.61 2.26; C4 -0.36 2.42 1.68; H5 -0.83 2.85 2.59; C6 1.11 2.66 1.76; H7 1.35 3.72 1.91; C8 2.21 1.83 1.98; H9 3.09 2.41 2.28; C10 2.54 0.35 2.02; H11 3.43 0.27 2.67; C12 1.55 -0.73 2.52; H13 2.15 -1.61 2.81; H14 1.10 -0.34 3.45; C15 0.35 -1.22 1.63; H16 -0.45 -1.58 2.30; Ir(s) 0.98 -0.05 -0.99; Ir(s) -1.62 0.79 -0.58; Si(s) -1.29 3.24 0.12; Si(s) 3.17 0.18 0.18; Si(s) 0.76 -2.36 0.13"}, "run_times": ["a search for a fragment's poses with the learned potential PET-MAD (112 atoms): 922 s on 16 vCPUs (AMD EPYC).", "relaxations with a learned potential, and not DFT (112 atoms): 18 s on one shared H100.", "rev-vdW-DF2 relaxation of a slab, 6 runs (96 to 112 atoms): 55 to 345 s each on 16 vCPUs (AMD EPYC, Intel Xeon).", "rev-vdW-DF2 single point on a slab, with a search for lower electronic states, 3 runs (96 to 112 atoms): 29 to 327 s each on 16 vCPUs (AMD EPYC).", "r²SCAN+rVV10 single point on a slab, with a search for lower electronic states, 2 runs (96 to 112 atoms): 116 to 173 s each on 16 vCPUs (AMD EPYC).", "optB88-vdW single point on a slab, with a search for lower electronic states, 2 runs (96 to 112 atoms): 31 to 38 s each on 16 vCPUs (AMD EPYC).", "RPBE single point on a slab, with a search for lower electronic states, 2 runs (96 to 112 atoms): 21 to 101 s each on 16 vCPUs (AMD EPYC, Intel Xeon).", "rev-vdW-DF2 force constants of an adsorbate by finite differences in the DFT code, 3 runs (112 atoms): 843 to 1,719 s each on 16 vCPUs (AMD EPYC, Intel Xeon)."]}